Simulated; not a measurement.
{"material": "amorphous Nb₀.₉Hf₀.₁O₂.₄₅ on monolayer MoS₂", "family": "amorphous insulators on monolayer channels", "design": {"channel": "MoS2", "host": "Nb", "guest": "Hf", "share": 0.1, "nitrogen": 0}, "what": "band alignment of amorphous Nb₀.₉Hf₀.₁O₂.₄₅ and monolayer MoS₂, as the mean of 14 stacks", "method": "A stack is periodic, with one perfect trigonal prismatic sheet of 12 formula units between the two faces of a film of the insulator. The film was melted and quenched alone by the learned potential PET-MAD, with every mass set to 25 u, and four hydrogens on each face, which extra anions balance (two H₂O in an oxide). Restraints kept it within 21 Å, the anions apart, and each hydrogen on an anion near its face. That potential, with D3's dispersion, laid the sheet on the film and set the stack's height. Then r²SCAN+rVV10 relaxed its atoms for up to about eight steps at Γ, and r²SCAN at one other k-point lined up the sheet and the film's middle by the potentials at their atoms. The insulator's edges are medians over 6 cells of the glass alone, which PET-MAD quenched and r²SCAN relaxed. They are from PBE0 with 1/ε∞ of exact exchange, in one snapshot of PET-MAD's zero-point and 300 K vibrations. The sheet is cut from the 2H crystal, as r²SCAN+rVV10 relaxes that. Its edges are the free sheet's in HSE06, each moved as spin–orbit coupling moves r²SCAN's. The code is our DFT code, but for the crystal, the spin–orbit shifts and the glass's ε∞, which are VASP's. VASP is version 6.6.1, in our patched build r9 for the channel, and our patched build r10 for the permittivity. Stacks and cells of the glass are tested by their structures, with limits of our own, and those that fail are left out of the means. A stack fails if its film flew apart in the melt, if its film is polarised, if it holds a molecule of N₂, or if it partly crystallised. A cell of the glass fails for either of the last two reasons, and also counts as partly crystallised if neighbouring cations' bond-order vectors q₆ overlap by over 0.5 on average. One with a bond between two anions is also run in r²SCAN on 2×2×2 k-points, and fails unless it has a gap of at least 0.5 eV there. Any that fail several tests are counted under only one. The method's own check against measurements was made without these tests. A film counts as polarised if its ions' formal charges, such as −2 for O, add up to a dipole of over 15 e Å, or if its potential varies by over 1 eV with depth. That potential is r²SCAN's at the atoms, less the bulk glass's, averaged over each of six layers 3 Å deep, and without the part that the two surfaces share in the median of this design's films. In 3 of the 6 cells of the glass that count, the conduction edge passes over a different number of empty levels in the snapshot than at rest, so its shift with the vibrations is partly a change of level. PET-MAD gives forces in two ways, as the gradient of its energy and by a quicker direct prediction, which needn't agree with it. The glass alone was quenched with the gradient. The stacks, and the glasses in the method's own check against measurements, were quenched with the direct forces. The optical permittivity is from r²SCAN in VASP.", "check_against_measurements": {"summary": "This method failed its check, against 20 barriers for holes by photoemission on MoS₂ and WS₂ of one or more layers. A change of insulator was 1.31 eV off (root mean square), where 0.5 was allowed and predicting no change gives 1.28. The values were 1.0 eV off, and the worst, one each of TiO₂ and ZnO, 2.5 eV. Three changes of channel on silica were 0.95 eV off, against 0.57. Six conduction edges by internal photoemission were from 0.4 eV too low to 1.4 eV too high. These figures are from before hydrogen was tethered to the anions in the melt. The channel's gap, which the barrier for electrons subtracts, is unchecked, as are the density, the permittivity and the bonds.", "properties": {}}, "caveats": ["A stack has a gap if r²SCAN gives it over 0.3 eV at its one k-point. The others are averaged in, and the mean is unsound if they are the majority.", "By our own rule, a cell is partly crystallised if its cations' strongest Bragg peak is over half a perfect crystal's. Glassy ones have 0.15 to 0.4 of it, and some lie between.", "The hybrid's gaps of these glasses can miss those of real films by about 2 eV either way. Silica's is 9.9 eV against a measured 8.9 (Afanas'ev and Stesmans, 2000).", "The quick quench leaves defects in some films, such as molecules of water, or silicon with under four anions."], "caution": "Some of these results are doubtful; see the notes after them.", "percent_of_stacks_with_a_gap": 100.0, "channel_gap_ev": 2.088, "values": {"electron_barrier_ev": 0.286, "hole_barrier_ev": 2.578, "insulator_gap_ev": 4.953, "density_g_cm3": 4.241, "optical_permittivity": 4.22}, "standard_errors_of_sampling": {"electron_barrier_ev": 0.102, "hole_barrier_ev": 0.101, "insulator_gap_ev": 0.052, "density_g_cm3": 0.08, "optical_permittivity": 0.063}, "standard_deviation_between_stacks_ev": 0.294, "with_the_glass_edges_from": {"r2scan": {"electron_barrier_ev": -0.351, "hole_barrier_ev": 1.716}, "hse06": {"electron_barrier_ev": -0.035, "hole_barrier_ev": 2.408}, "dielectric_dependent_pbe0_at_rest": {"electron_barrier_ev": 0.273, "hole_barrier_ev": 2.719}}, "tests_of_the_structures": {"stacks": {"calculated": 16, "passed": 14, "polarised": 2}, "cells_of_the_glass": {"calculated": 6, "passed": 6}}, "estimate_for_four_sheets": {"how": "No such stack was calculated. Four free sheets' edges are placed by the potentials at their outermost sheet's atoms, in the monolayer's line-up. They are from a 6×6 k-mesh, which can widen the gap by about 0.1 eV.", "electron_barrier_ev": 0.294, "hole_barrier_ev": 3.118, "channel_gap_ev": 1.541}, "definitions": "The barrier for holes is the channel's valence edge less the insulator's, and that for electrons is the insulator's conduction edge less the channel's. By our own rule, the glass's valence edge passes over one filled level for every 20 anions, which in oxides usually puts it 0.2 to 0.7 eV under the highest, and with nitrogen can put it further. Its conduction edge passes over up to as many empty levels that are spread over fewer than ten atoms.", "notes_on_the_results": {"caveats": ["The barriers rest on the dipoles of the film's faces, which the potential and the assumed amount of hydrogen set, and the standard errors leave that out. The potential feels no long-range field, and nothing keeps a film unpolarised. So a stack's barriers are for the film's middle, between faces whose own can differ by up to 1 eV in the stacks that count. An insulator that is grown on a sheet may meet it quite differently, and its screening of the sheet's gap isn't included."]}, "run_times": ["r²SCAN and HSE06 on the channel in our DFT code, 2 runs (3 to 12 atoms): 8 to 30 s each on 16 vCPUs (AMD EPYC, Intel Xeon).", "melt and quench of the film with PET-MAD, 16 runs (119 atoms): 1,902 to 2,332 s each on 4 vCPUs (AMD EPYC).", "relaxation of the sheet on the film with PET-MAD and D3, 16 runs (155 atoms): 272 to 881 s each on 4 vCPUs (AMD EPYC, Intel Xeon).", "r²SCAN+rVV10 relaxation of the stack in our DFT code, 16 runs (155 atoms): 71 to 237 s each on 16 vCPUs (AMD EPYC, Intel Xeon).", "melt, quench and vibrations of the glass with PET-MAD, on its energy's gradient, 6 runs (100 atoms): 2,597 to 3,628 s each on 4 vCPUs (AMD EPYC, Intel Xeon).", "r²SCAN relaxation of the glass in our DFT code, 6 runs (100 atoms): 145 to 1,783 s each on 16 vCPUs (AMD EPYC, Intel Xeon).", "levels of the glass in our DFT code, once with HSE06 and twice with dielectric-dependent PBE0, 6 runs (100 atoms): 257 to 800 s each on 16 vCPUs (AMD EPYC, Intel Xeon)."]}